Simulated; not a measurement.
{"formula": "Ra3Te2Se", "space_group": "P-3m1", "property": "spin–orbit splittings at the band edges", "method": {"name": "r²SCAN with spin–orbit coupling", "program": "dft", "known_error": "In our tests on 11 semiconductors with no atom heavier than tellurium, r²SCAN's split-off energies were typically 5% under the measured ones (in Carrier and Wei, arXiv:cond-mat/0403409), while its gaps are usually too narrow, and its spin splittings have had only one test against measurement (Sakano et al., arXiv:1205.3005)."}, "notes": ["The bands, and so the gap, were made self-consistent with spin–orbit coupling, with no atom moved.", "The crystal has an inversion, which with time reversal keeps every level twofold, so no band's spins are split.", "The remaining notes are on the crystal's structure and ground state.", "Nearly all the compounds of Ra from which the hull is built are copies of like elements' compounds, so a missing competing phase is likelier than usual.", "The gap in r²SCAN+rVV10 is typically 20 to 30% too narrow, by our tests.", "With spin–orbit coupling a gap in r²SCAN+rVV10 is usually too narrow, so it needn't be nearer the real one than the gap without."], "structure": {"cell": {"a": 4.999, "c": 12.273}, "sites": [["Ra", "1a", 0, 0, 0], ["Ra", "2d", "1/3", "2/3", 0.3463], ["Te", "2d", "1/3", "2/3", 0.8269], ["Se", "1b", 0, 0, 0.5]], "relaxed_in": "r²SCAN+rVV10", "starting_structure": "a guess, made by putting other elements into another crystal's structure, with its cell estimated from like compounds, by learned potentials and a fit to DFT's volumes"}, "values": {"r²SCAN_gap_without_the_coupling_eV": 2.24, "r²SCAN_gap_with_the_coupling_eV": 1.98, "valence_top_at": "Γ", "conduction_bottom_at": "M", "valence_spin_splitting_meV": 0, "valence_spin_splitting_coefficient_α_eV_Å": 0, "conduction_spin_splitting_meV": 0, "conduction_spin_splitting_coefficient_α_eV_Å": 0}, "ground_state": {"method": "r²SCAN+rVV10", "program": "dft", "energy_above_hull_meV_per_atom": 10, "magnetic_order": "none"}, "notes_on_the_results": {"notes": ["Without the coupling, the valence edge at Γ has three levels within 101 meV. With it, the second pair of levels there lies 79 meV lower than the first, and the third 655 meV lower. The closest fit to one threefold level has a split-off energy of 610 meV. That doesn't count as a value, since without the coupling another level lies 557 meV lower, and the coupling here may be strong enough to mingle the two.", "Without the coupling, the conduction edge isn't a threefold level that lies clear of the other bands, so it gets no split-off energy."]}, "run_times": {"this_property": ["r²SCAN single point, 2 runs (6 atoms): 12 s (50 k-points) and 18 s (144 k-points) on 4 vCPUs (Intel Xeon).", "r²SCAN single point with band energies, 2 runs (6 atoms, 50 k-points): 20 s (bands at 20 k-points) and 35 s (bands at 51 k-points) on 4 vCPUs (Intel Xeon).", "r²SCAN+SOC single point with band energies (6 atoms, 50 k-points, with a search for the band edges over many further k-points): 3.2 min on 16 vCPUs (Intel Xeon).", "Together these used 57 vCPU-minutes."]}}